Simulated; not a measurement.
{"formula": "Mg3Pd2Sn2", "space_group": "C2/m", "property": "electric field gradients and quadrupole couplings", "method": {"name": "r²SCAN", "program": "our DFT code", "known_error": "In our tests on 74 crystals, 83 quadrupole couplings of various elements lay typically 10% from the measured ones, and within 25% four times in five, though small ones can be far off."}, "notes": ["The gradients are for atoms at rest. Vzz is the tensor's principal value of largest size. A coupling is the size of eQVzz/h, for the isotope's tabulated quadrupole moment Q (Stone, IAEA, INDC(NDS)-0833, 2021). A site's number counts its element's sites in the structure's order.", "Spin–orbit coupling is left out, which can move the gradients at and beside Sn. In our tests it moved some heavy elements' by next to nothing, and Bi's in Bi₂Se₃ by over half.", "The gradient at Pd is what is left of large parts that cancel. In our repeats of gradients over 0.3 × 10²¹ V/m² that passed our other checks, our DFT code's and VASP's sizes differed by over a quarter at 3 of 36 sites of Pd and 12 of 55 of Pt."], "caution": "Some of these results are doubtful; see the notes after them.", "structure": {"cell": {"a": 8.444, "b": 4.46, "c": 7.932, "beta": 113.97}, "sites": [["Mg", "2a", 0, 0, 0], ["Mg", "4i", 0.1269, 0, 0.4066], ["Pd", "4i", 0.2965, 0, 0.7802], ["Sn", "4i", 0.3799, 0, 0.2007]], "relaxed_in": "r²SCAN", "starting_structure": "a calculated one from the Alexandria database"}, "values": {"sites": {"Mg1": {"Vzz_1e21_V_per_m2": 1.78, "asymmetry": 0.06, "Vzz_axis": "at 88° to its shortest bond (to Pd)", "isotope": "25Mg", "quadrupole_coupling_size_MHz": 8.58, "highest_NQR_line_MHz": 2.57}, "Mg2": {"Vzz_1e21_V_per_m2": 0.89, "asymmetry": 0.51, "Vzz_axis": "at 81° to its shortest bond (to Pd)", "isotope": "25Mg", "quadrupole_coupling_size_MHz": 4.29, "highest_NQR_line_MHz": 1.23}, "Pd": {"Vzz_1e21_V_per_m2": 5.81, "asymmetry": 0.18, "isotope": "105Pd", "quadrupole_coupling_size_MHz": 92.7, "highest_NQR_line_MHz": 27.6}, "Sn": {"Vzz_1e21_V_per_m2": 22.8, "asymmetry": 0.18}}}, "ground_state": {"method": "r²SCAN", "program": "our DFT code", "energy_above_hull_meV_per_atom": 59, "magnetic_order": "none"}, "notes_on_the_results": {"notes": ["At Pd and Sn, a coarser mesh of k-points may change the gradient by up to a quarter, or by 0.04 × 10²¹ V/m² where it is small."]}, "run_times": {"this_property": ["Our DFT code, r²SCAN single point with electric field gradients, 2 runs (7 atoms): 14 s (1,372 k-points) and 25 s (2,916 k-points) on 16 vCPUs (AMD EPYC)."]}}